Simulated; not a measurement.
{"formula": "Cs2HgSn3Se8", "space_group": "P2_12_12_1", "property": "relaxed structure and formation energy", "method": {"name": "r²SCAN+rVV10", "program": "dft", "known_error": "On compounds with a large volume per atom in our tests, it missed measured formation enthalpies by 0.06 eV per atom and volumes by 1.7% on average. Its competing phases and elements may have used any of our builds. Put on one zero, their energies agreed within 0.13 meV per atom in nine of ten, but about one magnetic run in fifty ended in another state."}, "notes": ["A learned potential took the relaxation's first steps, and DFT finished it. No distortion of lower symmetry was looked for, except any that an order of spins or orbitals brings, so the crystal may be unstable against one.", "The values with spin–orbit coupling rest on a further run, with no atom moved. All the others leave it out.", "The hull is built from a list of measured and predicted phases of these elements, in the same method. Most of those were relaxed by a learned potential and then loosely by DFT, which in a few left the potential's cell as it was.", "A label such as Cs1 counts that element's sites, in the structure's order.", "Our list of phases has no other structure of this formula, so none was compared.", "The gap in r²SCAN+rVV10 is typically 20 to 30% too narrow, by our tests."], "structure": {"cell": {"a": 7.962, "b": 12.639, "c": 18.569}, "sites": [["Cs", "4a", 0.2394, 0.1851, 0.1577], ["Cs", "4a", 0.2493, 0.119, 0.5487], ["Hg", "4a", 0.016, 0.9972, 0.3464], ["Sn", "4a", 0.0091, 0.4787, 0.6537], ["Sn", "4a", 0.2329, 0.4245, 0.9843], ["Sn", "4a", 0.2396, 0.4425, 0.3237], ["Se", "4a", 0.0068, 0.117, 0.9494], ["Se", "4a", 0.0144, 0.1077, 0.7379], ["Se", "4a", 0.0263, 0.8744, 0.2286], ["Se", "4a", 0.0357, 0.8666, 0.4594], ["Se", "4a", 0.2359, 0.6347, 0.1593], ["Se", "4a", 0.2347, 0.6236, 0.955], ["Se", "4a", 0.2393, 0.8584, 0.8509], ["Se", "4a", 0.2428, 0.6419, 0.354]], "relaxed_in": "r²SCAN+rVV10", "before_relaxation": {"source": "a measured one from the Crystallography Open Database", "space_group": "P2_12_12_1", "cell": {"a": 7.92, "b": 12.666, "c": 18.538}, "sites": [["Cs", "4a", 0.2402, 0.1832, 0.1584], ["Cs", "4a", 0.2488, 0.1242, 0.5498], ["Hg", "4a", 0.0189, 0.9973, 0.3472], ["Sn", "4a", 0.01, 0.4798, 0.6531], ["Sn", "4a", 0.2326, 0.4255, 0.9847], ["Sn", "4a", 0.2382, 0.4464, 0.3223], ["Se", "4a", 0.0059, 0.1164, 0.9496], ["Se", "4a", 0.0127, 0.1059, 0.7381], ["Se", "4a", 0.027, 0.8781, 0.2291], ["Se", "4a", 0.0354, 0.8682, 0.4592], ["Se", "4a", 0.2345, 0.6315, 0.1593], ["Se", "4a", 0.2362, 0.6218, 0.9526], ["Se", "4a", 0.2376, 0.8602, 0.8518], ["Se", "4a", 0.2431, 0.6429, 0.3557]]}}, "values": {"formation_energy_eV_per_atom": -0.721, "energy_above_hull_meV_per_atom": 0, "cohesive_energy_eV_per_atom": 3.17, "band_gap_eV": 1.4, "gap_is_direct": true, "least_direct_gap_eV": 1.4, "density_g_per_cm3": 5.17, "volume_Å3_per_atom": 33.37, "magnetic_order": "none", "formation_energy_with_spin_orbit_eV_per_atom": -0.722, "band_gap_with_spin_orbit_eV": 1.33, "least_direct_gap_with_spin_orbit_eV": 1.33, "dimensions_of_bonding": 3, "is_polar": false, "nearest_neighbours_Å": {"Sn–Se": 2.48, "Hg–Se": 2.66, "Cs–Se": 3.63}, "neighbours": {"Cs1": "11 Se at 3.63 to 4.48 Å, 1 Cs at 4.34 Å, 4 Sn at 4.42 to 4.70 Å and 1 Hg at 4.44 Å [1 more Se at 5.13 Å]", "Cs2": "9 Se at 3.68 to 4.11 Å", "Hg": "4 Se (1 at 2.66, 2 at 2.67 and 1 at 2.68 Å) [HgSe₄ tetrahedron, angles 96 to 119°]", "Sn1, Sn2 and Sn3": "4 Se at 2.48 to 2.60 Å [SnSe₄ tetrahedron, angles 96 to 118°]", "Se1, Se2 and Se6": "2 Sn at 2.55 to 2.60 Å (83 to 100° apart) and 3 Cs at 3.69 to 4.44 Å", "Se3": "1 Sn at 2.48 Å, 1 Hg at 2.68 Å (Sn–Se–Hg 95°) and 3 Cs (1 at 3.79, 1 at 3.83 and 1 at 4.48 Å)", "Se4": "1 Sn at 2.49 Å, 1 Hg at 2.67 Å (Sn–Se–Hg 96°) and 3 Cs (1 at 3.85, 1 at 3.98 and 1 at 4.15 Å)", "Se5": "1 Sn at 2.49 Å, 1 Hg at 2.66 Å (Sn–Se–Hg 104°) and 1 Cs at 3.73 Å", "Se7": "1 Sn at 2.50 Å, 1 Hg at 2.67 Å (Sn–Se–Hg 99°) and 2 Cs at 3.63 and 3.68 Å", "Se8": "2 Sn at 2.57 and 2.58 Å (84° apart) and 2 Cs at 3.88 and 4.16 Å"}, "shortest_distances_of_other_pairs_Å": {"Sn–Sn": 3.43, "Hg–Sn": 3.82}, "lowest_mixture_of_other_formulas": [{"formula": "Cs2Sn2Se5", "space_group": "C2/c", "share_of_atoms": 0.429, "formation_energy_eV_per_atom": -0.895, "structure_is_by_analogy": true}, {"formula": "Cs2Hg3Sn2Se8", "space_group": "P-1", "share_of_atoms": 0.357, "formation_energy_eV_per_atom": -0.647, "structure_is_from": "OQMD"}, {"formula": "SnSe2", "space_group": "P-3m1", "share_of_atoms": 0.214, "formation_energy_eV_per_atom": -0.443, "structure_is_from": "the Materials Project"}], "energy_above_that_mixture_meV_per_atom": -12}, "measured": ["Measured at an unlisted temperature: a = 7.920 Å, b = 12.666 Å and c = 18.538 Å (Morris et al., Chemistry of Materials, 2013; COD 4001815). The relaxed volume is 0.5% larger. In the measured cell, the relaxed fractional coordinates put every atom within 0.07 Å of its measured place.", "Measured: band gap 1.96 eV (orthorhombic).", "Measured: density 5.194 g/cm³ (orthorhombic, calculated from X-ray cell).", "Measured: density 5.194 g/cm³ (orthorhombic, X-ray).", "Measured: volume 33.20 Å³/atom (293 K, diffraction)."], "notes_on_the_results": {"notes": ["Through its 4 Se, Hg shares corners with 4 Sn. Through its 4 Se, Sn1 shares corners with 2 Hg and 2 Sn (Sn–Se–Sn 97 to 100°). Through their 4 Se, Sn2 and Sn3 each share an edge with 1 Sn, and corners with 1 Hg and 1 Sn (Sn–Se–Sn 97 to 100°). That count leaves out Cs.", "The formation energy is relative to bcc Cs, solid Hg, grey Sn and trigonal Se.", "The relaxed crystal is itself among the listed phases, one from the Materials Project, and the Materials Project or the COD lists a sample in its space group.", "No moments survive from a start with parallel spins.", "The band gap is direct, at Γ."]}, "run_times": {"relaxation_and_ground_state": ["The learned potential PET-MAD, first guess at the structure, which DFT may not use (56 atoms): 12 s on 4 vCPUs (AMD EPYC).", "r²SCAN+rVV10 single point, 3 runs (56 atoms): from 26 s (4 k-points) to 2.9 min (6 k-points, spin-polarised) on 16 vCPUs, summing to 5.0 min.", "r²SCAN+rVV10 relaxation (56 atoms, 6 k-points, 6 steps): 2.0 min on 16 vCPUs (Intel Xeon).", "r²SCAN+rVV10 single point with band energies, 2 runs (56 atoms, 6 k-points): 67 s (bands at 14 k-points) and 1.9 min (bands at 27 k-points) on 16 vCPUs (AMD EPYC).", "r²SCAN+rVV10+SOC single point with band energies (56 atoms, 4 k-points, bands at 10 k-points): 4.7 min on 16 vCPUs (AMD EPYC).", "Together these used 3.9 vCPU-hours."]}}